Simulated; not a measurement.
{"material": "amorphous SiO₂/largely crystalline HfO₂ with an oxide layer of 75% Ti and 25% W", "family": "dipole layers between amorphous silica and largely crystalline hafnia", "design": {"dopant": "W", "codopant": "Ti", "share": 75}, "added_cations_1e14_per_cm2": {"Ti": 5.44, "W": 1.81}, "method": "Learned potentials made this structure. NEP89 quenched the two films, and PET-MAD relaxed them, and then, with every mass set to 25 u, melted the middle of the stack at 5000 K, held it at 3200 K for 4.5 ps, cooled it to 1400 K in 9 ps and then to 100 K, and relaxed it. r²SCAN at 500 eV (PAW, Γ point, dipole correction) then relaxed it for up to 12 steps, towards 0.12 eV/Å. Atoms tagged 0 stayed where the potentials put them, and those tagged 2 moved as one body. The undoped stacks' and crystalline oxides' values were calculated beforehand in the DFT code, with the same PAW files. A threshold shift is the vacuum step of a blank, which is the same stack with a layer of HfO₂, less this stack's.", "check_against_measurements": "This method missed its check: for six elements, differences between mean shifts were 0.32 V off, where 0.25 was allowed and predicting no change gives 0.44. That supports a large change's direction, and not its size. The other quantities are unchecked. Measured with Ti alone, in other stacks: about +0.25 V for 1 nm of its oxide (Maeng et al., Applied Physics Letters 96, 082905, 2010). No measured shift was compared for W.", "limits": "There is no silicon channel, gate metal or fixed charge, and the layer was put at the interface by hand. The potentials have no explicit long-range electrostatics. PET-MAD's energies favour large dipoles more than r²SCAN's do, so it probably exaggerates differences between layers. The slab's free faces can set its gap. The melt's height is fixed by an assumed volume for each oxide, which the added thickness mostly repeats.", "note": "This is one small glass. Its step scatters from glass to glass by 0.6 to 1.2 V, depending on the layer, so only the mean of many is a prediction. A state's shares are as the DFT code divides it among the atoms, and another division would give other shares.", "zero_of_the_shifts": "The blank only adds HfO₂ to HfO₂, which should shift nothing, yet its vacuum step lies 0.26 ± 0.05 V from that of the stack with no layer, for an unknown cause. So the zero of these shifts is unsure by about that much, and those from the blank were mostly more negative than the measured ones. This layer's mean shift is negative from the blank and positive from the stack with no layer, so the calculation doesn't show which way it moves a threshold.", "threshold_shift_of_all_cells_V": {"mean": -0.244, "standard_error": 0.078, "cells": 125, "mean_from_the_stack_with_no_layer": 0.011}, "r2SCAN": {"vacuum_step_hafnia_less_silica_eV": -0.4, "slab_gap_eV": 2.799, "highest_filled_state_shares": {"Si": 0.0, "O": 0.95, "Hf": 0.05, "Ti": 0.0, "W": 0.0}, "lowest_empty_state_shares": {"Si": 0.01, "O": 0.23, "Hf": 0.01, "Ti": 0.65, "W": 0.1}, "threshold_shift_V": -0.973, "largest_force_left_eV_per_angstrom": 0.066, "dopants": {"Ti": {"effective_coordination_number": 4.56, "oxygen_bond_angstrom": 1.886, "share_of_its_oxygens_on_Si": 0.41, "share_of_its_oxygens_on_Hf": 0.32}, "W": {"effective_coordination_number": 4.7, "oxygen_bond_angstrom": 1.845, "share_of_its_oxygens_on_Si": 0.0, "share_of_its_oxygens_on_Hf": 0.7}}, "Si_O_Si_bridges": 42, "oxygens_on_one_Si": 11, "O_O_bonds": 0}, "structure_from_the_learned_potentials": {"cell_angstrom": [10.5, 10.5, 29.0], "elements": "Si Si Si O Si O Si O O O O Si Si Si Si O O Si O Si Si O O Si O Si O O Si O O Si O Si O Si Si O Si Si Si O O O O O O O O Si O O O O Si O O O O O O O O O O O O O O O O O O Hf Hf O O O O O O O O O Hf O O O O O O O O Hf O O O Hf O Hf O O Hf O Hf Hf Hf O O O Hf O O Hf Hf O O Hf O O Hf Hf O O O Hf Hf O O Hf Hf O Hf O O O O Hf Hf O O Hf O O Ti O O O W Ti Ti Ti W O O O O O O O O Ti O O O O O O O Ti", "tags": "10111100011101110101110110100110100001000111000001010100100100000101011121111211211122212221211122121122112222222211222211212111121121211212122111111111111111111111111111", "positions_angstrom": [[2.993, 7.236, 11.013], [4.583, 10.281, 5.974], [4.917, 6.694, 13.391], [8.924, 7.666, 12.743], [5.192, 9.275, 14.826], [8.346, 3.795, 9.939], [7.96, 3.932, 8.36], [3.571, 0.845, 5.216], [2.392, 4.998, 7.478], [2.095, 3.831, 12.815], [5.857, 7.01, 9.453], [7.149, 7.167, 10.38], [2.43, 1.911, 5.733], [2.442, 10.487, 11.172], [4.124, 2.702, 10.335], [0.933, 0.542, 10.93], [4.439, 0.126, 7.577], [1.839, 4.506, 11.389], [9.932, 1.533, 7.233], [9.374, 3.778, 11.187], [9.846, 0.851, 11.037], [2.593, 8.865, 10.963], [4.771, 2.489, 8.755], [8.978, 8.727, 11.536], [3.145, 0.519, 12.484], [3.667, 1.329, 8.379], [3.173, 6.702, 9.493], [2.744, 3.464, 5.305], [8.448, 7.494, 6.531], [5.615, 8.087, 13.799], [6.807, 0.188, 18.229], [3.612, 7.319, 6.261], [8.904, 4.73, 12.402], [7.721, 10.218, 5.793], [0.664, 5.128, 5.613], [2.115, 6.365, 8.31], [6.062, 6.389, 8.0], [9.414, 2.237, 11.792], [2.249, 4.91, 5.854], [8.604, 1.15, 8.086], [9.87, 1.815, 5.629], [4.316, 6.989, 11.888], [10.119, 8.339, 10.407], [7.554, 8.695, 10.722], [9.361, 3.34, 5.291], [0.924, 1.578, 5.164], [7.606, 2.42, 7.901], [9.434, 7.773, 7.809], [8.337, 8.736, 5.491], [9.842, 7.226, 9.246], [4.711, 6.505, 7.14], [3.22, 0.992, 9.933], [7.852, 10.403, 7.405], [9.237, 10.233, 12.039], [9.651, 4.77, 6.035], [9.295, 4.494, 7.608], [0.651, 6.334, 8.988], [6.132, 10.405, 5.448], [3.072, 6.178, 5.205], [6.828, 6.352, 11.688], [4.128, 8.732, 5.675], [7.008, 7.414, 7.225], [8.808, 6.131, 5.701], [6.715, 4.896, 7.989], [2.352, 7.602, 7.271], [3.643, 6.209, 14.264], [8.712, 0.802, 5.049], [9.053, 2.428, 18.051], [2.51, 1.845, 7.36], [9.119, 0.839, 9.589], [6.109, 5.573, 13.748], [8.496, 6.451, 9.744], [8.67, 1.676, 23.877], [3.322, 6.95, 19.744], [5.714, 8.866, 18.121], [1.238, 3.134, 18.872], [0.789, 1.35, 16.714], [8.64, 3.427, 21.923], [4.322, 3.542, 14.343], [4.01, 3.934, 18.027], [0.985, 8.662, 23.951], [4.644, 8.773, 20.256], [4.921, 6.958, 18.364], [1.866, 6.886, 18.272], [4.794, 5.164, 22.407], [8.674, 8.669, 23.887], [8.637, 10.416, 21.931], [0.791, 5.483, 14.55], [5.914, 3.418, 22.111], [3.424, 1.669, 23.889], [8.643, 6.927, 21.921], [1.444, 0.376, 19.195], [0.67, 6.921, 22.121], [0.65, 5.325, 18.685], [7.314, 8.498, 19.425], [9.832, 5.126, 20.22], [3.426, 8.66, 23.877], [7.384, 6.918, 23.503], [9.846, 7.003, 18.369], [10.05, 5.173, 22.408], [5.593, 2.404, 16.151], [7.345, 5.356, 19.565], [7.378, 3.422, 23.503], [3.391, 6.898, 21.929], [8.527, 6.939, 19.86], [3.315, 10.342, 19.821], [10.05, 8.668, 22.42], [3.384, 10.421, 21.932], [3.385, 3.409, 21.923], [3.424, 5.156, 23.883], [10.051, 1.67, 22.415], [0.983, 1.671, 23.945], [0.981, 5.17, 23.941], [7.382, 10.42, 23.511], [2.634, 10.398, 16.399], [6.716, 3.228, 18.414], [0.662, 3.42, 22.125], [2.135, 10.416, 23.52], [6.235, 8.666, 23.935], [0.663, 10.418, 22.137], [5.709, 5.016, 18.355], [8.26, 10.409, 19.831], [6.229, 5.169, 23.932], [7.942, 3.462, 15.614], [8.671, 5.177, 23.874], [7.248, 1.762, 17.057], [3.187, 3.471, 19.783], [4.106, 1.677, 20.258], [9.645, 10.393, 18.349], [2.134, 6.912, 23.514], [0.611, 8.667, 18.629], [2.105, 8.612, 20.036], [4.793, 1.67, 22.413], [9.738, 8.719, 20.336], [6.231, 1.675, 23.936], [4.6, 5.064, 20.242], [3.866, 9.657, 17.953], [4.802, 8.664, 22.41], [8.196, 3.197, 19.858], [5.909, 10.419, 22.126], [3.626, 9.214, 15.178], [2.134, 3.416, 23.512], [5.916, 6.914, 22.112], [2.125, 5.22, 20.081], [3.726, 2.755, 16.391], [9.814, 1.704, 20.286], [10.255, 4.59, 16.974], [3.249, 1.525, 17.562], [0.246, 1.564, 18.357], [8.318, 2.168, 14.219], [7.966, 6.132, 13.088], [2.663, 4.684, 14.373], [9.891, 4.648, 15.236], [2.979, 3.845, 10.353], [8.598, 5.875, 14.88], [1.166, 9.207, 16.845], [1.9, 6.14, 11.569], [10.062, 3.062, 14.379], [4.839, 2.375, 11.675], [5.457, 0.206, 14.033], [7.279, 1.586, 20.38], [4.381, 1.559, 13.508], [6.036, 9.03, 16.186], [5.915, 5.107, 16.367], [0.394, 4.115, 10.751], [8.113, 0.9, 15.4], [2.362, 3.977, 15.974], [3.225, 1.401, 14.991], [6.75, 2.663, 13.567], [6.116, 4.016, 14.971]]}, "structure_after_r2SCAN": {"cell_angstrom": [10.5, 10.5, 29.0], "elements": "Si Si Si O Si O Si O O O O Si Si Si Si O O Si O Si Si O O Si O Si O O Si O O Si O Si O Si Si O Si Si Si O O O O O O O O Si O O O O Si O O O O O O O O O O O O O O O O O O Hf Hf O O O O O O O O O Hf O O O O O O O O Hf O O O Hf O Hf O O Hf O Hf Hf Hf O O O Hf O O Hf Hf O O Hf O O Hf Hf O O O Hf Hf O O Hf Hf O Hf O O O O Hf Hf O O Hf O O Ti O O O W Ti Ti Ti W O O O O O O O O Ti O O O O O O O Ti", "tags": "10111100011101110101110110100110100001000111000001010100100100000101011121111211211122212221211122121122112222222211222211212111121121211212122111111111111111111111111111", "positions_angstrom": [[3.007, 7.183, 11.027], [4.583, 10.281, 5.974], [4.927, 6.596, 13.414], [8.912, 7.592, 12.773], [5.175, 9.174, 14.866], [8.37, 3.776, 9.932], [7.96, 3.932, 8.36], [3.571, 0.845, 5.216], [2.392, 4.998, 7.478], [2.107, 3.765, 12.83], [5.862, 6.977, 9.465], [7.143, 7.085, 10.415], [2.43, 1.911, 5.733], [2.435, 10.433, 11.16], [4.148, 2.666, 10.362], [0.924, 0.459, 10.88], [4.439, 0.126, 7.577], [1.858, 4.454, 11.407], [9.932, 1.533, 7.233], [9.401, 3.729, 11.18], [9.843, 0.79, 11.021], [2.614, 8.813, 10.964], [4.771, 2.489, 8.755], [8.959, 8.664, 11.575], [3.094, 0.477, 12.484], [3.667, 1.329, 8.379], [3.175, 6.673, 9.496], [2.744, 3.464, 5.305], [8.448, 7.494, 6.531], [5.613, 7.994, 13.831], [6.825, 0.013, 18.302], [3.612, 7.319, 6.261], [8.938, 4.67, 12.405], [7.721, 10.218, 5.793], [0.664, 5.128, 5.613], [2.115, 6.365, 8.31], [6.062, 6.389, 8.0], [9.461, 2.188, 11.755], [2.249, 4.91, 5.854], [8.604, 1.15, 8.086], [9.87, 1.815, 5.629], [4.327, 6.918, 11.909], [10.092, 8.294, 10.427], [7.525, 8.613, 10.785], [9.361, 3.34, 5.291], [0.924, 1.578, 5.164], [7.606, 2.42, 7.901], [9.434, 7.773, 7.809], [8.337, 8.736, 5.491], [9.828, 7.205, 9.246], [4.711, 6.505, 7.14], [3.22, 0.961, 9.925], [7.852, 10.403, 7.405], [9.233, 10.182, 12.036], [9.651, 4.77, 6.035], [9.295, 4.494, 7.608], [0.649, 6.334, 8.975], [6.132, 10.405, 5.448], [3.072, 6.178, 5.205], [6.841, 6.215, 11.692], [4.128, 8.732, 5.675], [7.008, 7.414, 7.225], [8.808, 6.131, 5.701], [6.715, 4.896, 7.989], [2.352, 7.602, 7.271], [3.65, 6.105, 14.278], [8.712, 0.802, 5.049], [9.048, 2.252, 18.133], [2.51, 1.845, 7.36], [9.101, 0.786, 9.579], [6.117, 5.482, 13.786], [8.487, 6.418, 9.724], [8.672, 1.493, 23.966], [3.332, 6.767, 19.825], [5.709, 8.709, 18.174], [1.252, 2.96, 18.959], [0.778, 1.19, 16.809], [8.642, 3.244, 22.012], [4.337, 3.429, 14.369], [4.021, 3.773, 18.11], [0.987, 8.479, 24.04], [4.655, 8.6, 20.327], [4.925, 6.796, 18.435], [1.886, 6.692, 18.361], [4.796, 4.981, 22.496], [8.675, 8.485, 23.976], [8.639, 10.232, 22.02], [0.81, 5.36, 14.609], [5.916, 3.234, 22.2], [3.426, 1.485, 23.978], [8.644, 6.743, 22.011], [1.481, 0.231, 19.27], [0.672, 6.737, 22.211], [0.662, 5.135, 18.779], [7.32, 8.301, 19.471], [9.827, 4.93, 20.298], [3.427, 8.476, 23.966], [7.386, 6.734, 23.592], [9.867, 6.807, 18.462], [10.052, 4.989, 22.498], [5.607, 2.271, 16.175], [7.339, 5.191, 19.651], [7.38, 3.239, 23.592], [3.392, 6.714, 22.018], [8.533, 6.758, 19.95], [3.322, 10.158, 19.924], [10.052, 8.484, 22.509], [3.386, 10.238, 22.022], [3.387, 3.225, 22.012], [3.425, 4.972, 23.972], [10.052, 1.486, 22.504], [0.985, 1.487, 24.035], [0.982, 4.987, 24.03], [7.383, 10.236, 23.6], [2.621, 10.261, 16.48], [6.711, 3.066, 18.493], [0.664, 3.236, 22.214], [2.136, 10.232, 23.61], [6.236, 8.482, 24.024], [0.665, 10.234, 22.226], [5.714, 4.861, 18.435], [8.258, 10.208, 19.917], [6.231, 4.985, 24.022], [7.967, 3.325, 15.711], [8.672, 4.993, 23.963], [7.24, 1.608, 17.154], [3.198, 3.294, 19.874], [4.106, 1.5, 20.336], [9.666, 10.21, 18.445], [2.135, 6.728, 23.603], [0.624, 8.464, 18.714], [2.112, 8.432, 20.118], [4.795, 1.486, 22.502], [9.739, 8.534, 20.417], [6.233, 1.492, 24.025], [4.609, 4.88, 20.317], [3.879, 9.526, 18.03], [4.803, 8.48, 22.5], [8.189, 3.026, 19.953], [5.911, 10.235, 22.216], [3.608, 9.111, 15.219], [2.136, 3.232, 23.601], [5.918, 6.731, 22.202], [2.128, 5.04, 20.181], [3.752, 2.645, 16.47], [9.829, 1.535, 20.364], [10.279, 4.439, 17.025], [3.273, 1.389, 17.594], [0.238, 1.383, 18.463], [8.34, 2.045, 14.34], [7.97, 6.039, 13.125], [2.691, 4.57, 14.417], [9.913, 4.518, 15.289], [3.003, 3.81, 10.372], [8.597, 5.72, 14.903], [1.2, 9.041, 16.953], [1.91, 6.088, 11.573], [10.085, 2.936, 14.424], [4.852, 2.321, 11.699], [5.419, 0.108, 14.065], [7.296, 1.4, 20.447], [4.319, 1.462, 13.569], [6.012, 8.916, 16.23], [5.935, 4.957, 16.434], [0.42, 4.081, 10.744], [8.077, 0.751, 15.484], [2.403, 3.879, 16.034], [3.192, 1.295, 15.031], [6.814, 2.594, 13.621], [6.146, 3.887, 15.021]]}, "run_times": ["melt and quench of 2 cells with the learned potential PET-MAD, 64 runs (170 atoms): 3,708 to 6,446 s each on 4 vCPUs (AMD EPYC).", "r²SCAN relaxation, 128 runs (170 atoms): 111 to 1,023 s each on 16 vCPUs (AMD EPYC, Intel Xeon).", "HSE06 single point, 4 runs (170 atoms): 633 to 946 s each on 16 vCPUs (AMD EPYC, Intel Xeon)."]}